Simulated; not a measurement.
{"formula": "SrIn2As2", "space_group": "P2/m", "property": "spin–orbit splittings at the band edges", "method": {"name": "r²SCAN with spin–orbit coupling", "program": "dft", "known_error": "In our tests on 11 semiconductors with no atom heavier than tellurium, r²SCAN's split-off energies were typically 5% under the measured ones (in Carrier and Wei, arXiv:cond-mat/0403409), while its gaps are usually too narrow, and its spin splittings have had only one test against measurement (Sakano et al., arXiv:1205.3005)."}, "notes": ["The bands, and so the gap, were made self-consistent with spin–orbit coupling, with no atom moved.", "The crystal has an inversion, which with time reversal keeps every level twofold, so no band's spins are split.", "Coordinates of k are in the reciprocal axes of the conventional cell."], "caution": "The crystal's structure or ground state is in some doubt; see the notes after the results.", "values": {"r²SCAN_gap_without_the_coupling_eV": 0.69, "r²SCAN_gap_with_the_coupling_eV": 0.68, "valence_top_at": "zone-boundary point k = (0.5, 0, −0.5)", "conduction_bottom_at": "zone-boundary point k = (0.5, 0, −0.5)", "valence_spin_splitting_meV": 0, "valence_spin_splitting_coefficient_α_eV_Å": 0, "conduction_spin_splitting_meV": 0, "conduction_spin_splitting_coefficient_α_eV_Å": 0}, "structure": {"cell": {"a": 10.087, "b": 4.235, "c": 13.097, "beta": 95.66}, "sites": [["Sr", "1a", 0, 0, 0], ["Sr", "1g", 0.5, 0, 0.5], ["Sr", "2n", 0.1917, 0.5, 0.2815], ["In", "2m", 0.1173, 0, 0.5669], ["In", "2m", 0.3911, 0, 0.0591], ["In", "2n", 0.1951, 0.5, 0.8311], ["In", "2n", 0.4115, 0.5, 0.7202], ["As", "2m", 0.0426, 0, 0.7618], ["As", "2m", 0.4226, 0, 0.2656], ["As", "2n", 0.224, 0.5, 0.0366], ["As", "2n", 0.2747, 0.5, 0.5293]], "relaxed_in": "r²SCAN+rVV10", "starting_structure": "a guess, made by putting other elements into another crystal's structure, and relaxing or resizing it with learned potentials"}, "ground_state": {"method": "r²SCAN+rVV10", "program": "dft", "energy_above_hull_meV_per_atom": 13, "magnetic_order": "none"}, "notes_on_the_results": {"notes": ["Without the coupling, neither edge is a threefold level that lies clear of the other bands, so no split-off energy is given.", "The remaining notes are on the crystal's structure and ground state.", "The crystal lies 13 meV per atom above another structure of this formula, one from the Materials Project in space group P6_3/mmc.", "At its size, the gap in r²SCAN+rVV10 is typically 20 to 40% too narrow, by our tests, and can be under half the real one."]}, "run_times": {"this_property": ["r²SCAN single point (20 atoms, 20 k-points): 12 s on 4 vCPUs (Intel Xeon).", "r²SCAN single point (20 atoms, 72 k-points): 14 s on 16 vCPUs (AMD EPYC).", "r²SCAN single point with band energies, 2 runs (20 atoms, 20 k-points): 14 s (bands at 28 k-points) and 22 s (bands at 56 k-points) on 16 vCPUs (AMD EPYC).", "r²SCAN+SOC single point with band energies (20 atoms, 20 k-points, with a search for the band edges over many further k-points): 27 s on 16 vCPUs (AMD EPYC).", "Together these used 21 vCPU-minutes."]}}